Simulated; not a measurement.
{"formula": "Y6Rh2AuTe3", "space_group": "C2/m", "property": "Mössbauer parameters", "of": {"nucleus": "197Au"}, "method": {"name": "r²SCAN+rVV10", "program": "dft", "known_error": "Those of linear gold(I) were 11 to 38% too small, and those of square-planar gold(III) up to 1.9 mm/s off, most of all where the measured one is near zero."}, "notes": ["Spin–orbit coupling is left out, which can move the gradients at and beside Au and Te. In our tests it moved some heavy elements' by next to nothing, and Bi's in Bi₂Se₃ by over half.", "The line was fitted to shifts from −1.47 to +2.45 mm/s, so one outside that range may be further off."], "structure": {"cell": {"a": 7.168, "b": 12.381, "c": 7.596, "beta": 108.2}, "sites": [["Y", "4i", 0.2818, 0, 0.7917], ["Y", "8j", 0.247, 0.1754, 0.2134], ["Rh", "4g", 0, 0.332, 0], ["Au", "2a", 0, 0, 0], ["Te", "2d", 0, 0.5, 0.5], ["Te", "4h", 0, 0.161, 0.5]], "relaxed_in": "r²SCAN+rVV10", "starting_structure": "a calculated one from the Alexandria database"}, "values": {"sites": {"Au": {"isomer_shift_mm_per_s": null, "quadrupole_splitting_mm_per_s": 1.59, "Vzz_1e21_V_per_m2": 15.0, "asymmetry": 0.03, "Vzz_axis": "at 52° to its shortest bond (to Y)"}}}, "ground_state": {"method": "r²SCAN+rVV10", "program": "dft", "energy_above_hull_meV_per_atom": 81, "magnetic_order": "none"}, "notes_on_the_results": {"notes": ["The parameters are for atoms at rest. Velocities are for the γ ray of 77.3 keV. The splitting has the sign of eQVzz, for the ground level's tabulated quadrupole moment Q of +547 mb (Stone, IAEA, INDC(NDS)-0833, 2021).", "At Au the isomer shift comes out as +8.69 mm/s.", "By Löwdin's projections in the DFT code, Au's d orbitals hold 9.61 electrons, and dxy + dx²−y² − (dxz + dyz)/2 − dz² is −0.02, with z along the axis of Vzz. These counts move charge from anions to cations, so they compare only between sites with like neighbours, and to about 0.03 electron. A positive imbalance makes Vzz more positive, but uneven p orbitals, which aren't counted, often outweigh it.", "The isomer shift is against a source in Pt, from the density at the nucleus by a straight line that is fitted to the measured shifts of 12 sites. It misses those by nearly a fifth of their range, so the shift isn't given as a value."]}, "run_times": {"this_property": ["r²SCAN+rVV10 single point with electric field gradients (12 atoms, 648 k-points): 47 s on 16 vCPUs (Intel Xeon).", "r²SCAN+rVV10 single point with electric field gradients on a coarser k-mesh as a check (12 atoms, 294 k-points): 57 s on 4 vCPUs (Intel Xeon).", "r²SCAN+rVV10 single point (12 atoms, 294 k-points): 15 s on 16 vCPUs (AMD EPYC).", "Together these used 20 vCPU-minutes."]}}